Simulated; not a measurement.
{"formula": "Y4TiSi2O9F6", "space_group": "Cmcm", "property": "dielectric response", "method": {"name": "r²SCAN perturbation theory, at 0 K", "program": "dft", "known_error": "In our tests against measurements, in r²SCAN, electronic permittivities under 5, in transition metals' compounds, were typically 10% off (4 crystals), and static ones under 20 were 4% off (85, mostly measured at room temperature)."}, "notes": ["The indices and the reflectance, at normal incidence, hold well below the gap and above the vibrations, and the polarisability is by Clausius and Mossotti's relation. A single permittivity is a mean over directions, and the single index and the reflectance follow from the mean electronic permittivity. The principal indices are listed lowest first, and the birefringence is their spread.", "Tensors have x along a and y in the plane of a and b, and a Born tensor is that of the atom at its site's listed position, with a row for each direction of the field. An element's sites are numbered in the structure's order.", "The listed frequencies are harmonic, at Γ and transverse, with each degenerate set given once. Stability away from Γ wasn't calculated.", "The remaining notes are on the crystal's structure and ground state.", "In a wide-gap oxide of Ti, V, Nb, Ta, Mo or W, the gap in r²SCAN is typically 0 to 15% below the measured edge of absorption, by our tests."], "values": {"static_permittivity": 11.7, "electronic_permittivity": 3.13, "ionic_permittivity": 8.6, "refractive_index": 1.77, "principal_refractive_indices": [1.738, 1.785, 1.787], "birefringence": 0.049, "reflectance_below_the_gap": 0.077, "electronic_polarisability_Å3_per_formula_unit": 27.6, "static_permittivity_tensor": [[11.0, 0, 0], [0, 10.1, 0], [0, 0, 14.1]], "electronic_permittivity_tensor": [[3.19, 0, 0], [0, 3.02, 0], [0, 0, 3.19]], "born_charges_e": [{"site": "Y1", "mean": 3.74, "tensor": [[4.01, 0.36, 0], [0.54, 3.87, 0], [0, 0, 3.35]]}, {"site": "Y2", "mean": 3.9, "tensor": [[4.12, -0.19, 0], [-0.03, 3.96, 0], [0, 0, 3.63]]}, {"site": "Ti", "mean": 5.26, "tensor": [[4.86, 0, 0], [0, 3.9, 0.04], [0, 0.84, 7.01]]}, {"site": "Si", "mean": 3.44, "tensor": [[3.43, -0.2, 0], [-0.74, 3.29, 0], [0, 0, 3.6]]}, {"site": "O1", "mean": -2.75, "tensor": [[-1.59, 0, 0], [0, -1.4, 0], [0, 0, -5.27]]}, {"site": "O2", "mean": -1.96, "tensor": [[-2.49, -0.43, 0], [-0.24, -2.15, 0], [0, 0, -1.24]]}, {"site": "O3", "mean": -2.1, "tensor": [[-2.44, 0.69, 0], [0.68, -2.62, 0], [0, 0, -1.23]]}, {"site": "O4", "mean": -2.13, "tensor": [[-2.21, -0.85, -0.55], [-0.79, -1.7, -0.04], [-0.64, -0.06, -2.48]]}, {"site": "F1", "mean": -1.26, "tensor": [[-1.95, 0, 0], [0, -1.15, 0], [0, 0, -0.69]]}, {"site": "F2", "mean": -1.41, "tensor": [[-2.61, 0, 0], [0, -0.87, 0], [0, 0, -0.74]]}, {"site": "F3", "mean": -1.35, "tensor": [[-0.79, -0.18, 0.02], [-0.09, -1.6, 0.08], [0.01, 0.12, -1.65]]}], "infrared_active_frequencies_cm-1": [98, 117, 123, 133, 134, 142, 143, 158, 166, 174, 194, 194, 210, 213, 217, 223, 226, 228, 261, 265, 271, 286, 295, 312, 314, 319, 341, 346, 363, 363, 363, 367, 386, 391, 397, 424, 425, 450, 457, 495, 516, 526, 547, 558, 565, 573, 616, 837, 847, 859, 882, 917, 930, 989], "permittivity_that_each_adds": [0.02, 0.0, 0.23, 0.09, 0.64, 0.0, 0.0, 0.0, 0.2, 0.0, 0.62, 0.05, 0.32, 0.34, 0.01, 0.18, 1.07, 0.3, 0.28, 0.02, 0.08, 0.1, 1.1, 0.13, 0.46, 0.06, 0.35, 0.03, 0.03, 0.01, 0.0, 0.0, 0.05, 0.29, 0.21, 0.0, 0.0, 0.0, 0.21, 0.04, 0.38, 0.0, 0.02, 0.15, 0.01, 0.01, 0.07, 0.12, 0.12, 0.0, 0.05, 0.08, 0.06, 0.0], "other_optical_frequencies_cm-1": [82, 94, 97, 116, 119, 122, 124, 136, 140, 142, 144, 145, 156, 171, 193, 196, 198, 203, 214, 214, 217, 229, 239, 240, 240, 246, 251, 262, 264, 266, 269, 286, 290, 298, 301, 306, 309, 318, 320, 329, 333, 337, 340, 357, 370, 375, 380, 384, 395, 396, 412, 431, 432, 447, 455, 460, 463, 498, 536, 544, 549, 559, 561, 580, 606, 745, 825, 834, 848, 868, 878, 927, 942, 944, 993], "highest_polar_longitudinal_frequency_cm-1": 1001}, "structure": {"cell": {"a": 14.89, "b": 10.583, "c": 7.05}, "sites": [["Y", "8g", 0.1301, 0.2071, 0.25], ["Y", "8g", 0.1462, 0.5645, 0.25], ["Ti", "4a", 0, 0, 0], ["Si", "8g", 0.157, 0.8797, 0.25], ["O", "4c", 0, 0.0631, 0.25], ["O", "8g", 0.2086, 0.0147, 0.25], ["O", "8g", 0.2189, 0.7533, 0.25], ["O", "16h", 0.0942, 0.1268, 0.5573], ["F", "4c", 0, 0.3042, 0.25], ["F", "4c", 0, 0.5898, 0.25], ["F", "16h", 0.1417, 0.3873, 0.0618]], "relaxed_in": "r²SCAN", "starting_structure": "a calculated one from the Materials Project"}, "ground_state": {"method": "r²SCAN", "program": "dft", "energy_above_hull_meV_per_atom": 0, "magnetic_order": "none"}, "notes_on_the_results": {"notes": ["Of the 8.60 that the ions add to the mean permittivity, 1.10 comes from the vibration at 295 cm⁻¹ (kinetic energy 51% F, 28% Y and 14% O) and 1.07 from that at 226 cm⁻¹ (63% Y and 26% O). The lowest vibration that adds 0.1 or more is at 123 cm⁻¹ (77% F and 13% Y), and adds 0.23. The polar vibrations' mean frequency, weighted by what each adds and taken over inverse squares, is 229 cm⁻¹.", "The lowest optical vibration's kinetic energy is 80% Y and 17% F, and the highest one's 58% O and 41% Si.", "The structure's symmetry forbids piezoelectricity."]}, "run_times": {"this_property": ["r²SCAN DFPT Γ-point phonons, permittivity and Born charges with their ground state (44 atoms, 24 k-points, further k-points of its own for the field's response): 2.7 min on 16 vCPUs (AMD EPYC)."]}}